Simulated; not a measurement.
{"formula": "VO2", "space_group": "C2/c", "property": "relaxed structure and formation energy", "method": {"name": "r²SCAN+U (U = 1 eV on V)", "program": "dft", "known_error": "On oxides and halides with a U in our tests, it missed measured formation enthalpies by 0.03 eV per atom and volumes by 1% on average. Its competing phases and elements may have used any of our builds. Put on one zero, their energies agreed within 0.13 meV per atom in nine of ten, but about one magnetic run in fifty ended in another state."}, "notes": ["DFT took every step of the relaxation. No distortion of lower symmetry was looked for, except any that an order of spins or orbitals brings, so the crystal may be unstable against one.", "The hull is built from a list of measured and predicted phases of these elements, in the same method. Most of those were relaxed by a learned potential and then loosely by DFT, which in a few left the potential's cell as it was.", "The energies of the metals with a U, and of O₂, F₂ and Cl₂, each have a shift that is fitted to measured formation enthalpies.", "A label such as V1 counts that element's sites, in the structure's order.", "The formation energy is relative to V's fitted energy and O₂'s fitted energy.", "In our tests on six oxides and oxyhalides of Ti or V with one d electron, the gap in r²SCAN with a U was 0.1 to 0.7 eV too narrow in three, but about 0.8 too wide in the three whose measured gaps are only 0.1 to 0.2 eV.", "r²SCAN+U can choose the wrong magnetic order, or give one to a crystal that really has none.", "A U can give moments to a compound with one d electron that really has none, as it does the metal SrVO₃, and VO₂, whose ions really pair."], "caution": "Some of these results are doubtful; see the notes after them.", "values": {"formation_energy_eV_per_atom": -2.399, "energy_above_hull_meV_per_atom": 66, "band_gap_eV": 0.76, "gap_is_direct": true, "least_direct_gap_eV": 0.76, "density_g_per_cm3": 4.06, "volume_Å3_per_atom": 11.31, "magnetic_order": "ferromagnetic", "kind_of_order_is_decided_in_this_method": true, "net_moment_μB_per_formula_unit": 1.0, "dimensions_of_bonding": 3, "is_polar": false, "nearest_neighbours_Å": {"V–O": 1.74}, "neighbours": {"V1": "6 O (2 at 1.84, 2 at 1.92 and 2 at 2.01 Å) [VO₆ octahedron, angles 82 to 101°]", "V2": "6 O at 1.74 to 2.13 Å [VO₆ octahedron, uneven bonds, angles 75 to 109°]", "O1": "3 V (1 at 1.88, 1 at 1.92 and 1 at 1.94 Å)", "O2": "3 V (1 at 1.74, 1 at 2.01 and 1 at 2.13 Å)", "O3": "3 V (1 at 1.84, 1 at 1.98 and 1 at 2.01 Å)"}, "shortest_distances_of_other_pairs_Å": {"V–V": 2.85}, "lowest_mixture_of_other_formulas": [{"formula": "V8O15", "space_group": "P-1", "share_of_atoms": 0.548, "formation_energy_eV_per_atom": -2.483, "structure_is_from": "the Materials Project"}, {"formula": "V6O13", "space_group": "C2/m", "share_of_atoms": 0.452, "formation_energy_eV_per_atom": -2.405, "structure_is_from": "the Materials Project"}], "energy_above_that_mixture_meV_per_atom": 48}, "measured": ["Measured on VO2 (monoclinic M1, P21/c): band gap 0.6 eV.", "Measured on VO2 (phase not stated): band gap 0.67 eV (semiconducting state, below transition).", "Measured on VO2 (monoclinic, P21/c): band gap 0.7 eV (low-temperature semiconducting phase).", "Measured on VO2 (P21/c): density 4.65 g/cm³ (specific gravity).", "Measured on V2O4 (P21/c): density 4.65 g/cm³.", "Measured on VO2 (monoclinic, P21/c): density 4.65 g/cm³ (X-ray density).", "Measured on VO2 (distorted TiO2 type, P21/c): formation enthalpy -718 kJ/mol.", "Measured on V2O4 (α, P21/c): formation enthalpy -341.1 kcal/mol (298 K).", "Measured on VO2 (P21/c): formation enthalpy -172 kcal/mol (298 K).", "Measured on VO2 (P21/c): volume 9.84 Å³/atom (diffraction)."], "structure": {"cell": {"a": 5.517, "b": 8.229, "c": 8.998, "beta": 94.74}, "sites": [["V", "4e", 0, 0.2476, 0.25], ["V", "8f", 0.2442, 0.0624, 0.485], ["O", "8f", 0.0698, 0.0801, 0.1107], ["O", "8f", 0.0889, 0.4232, 0.1098], ["O", "8f", 0.2085, 0.2397, 0.6355]], "relaxed_in": "r²SCAN+U (U = 1 eV on V)", "before_relaxation": {"source": "a calculated one from the Alexandria database", "space_group": "P1", "cell": {"a": 5.018, "b": 5.023, "c": 9.159, "alpha": 92.41, "beta": 91.27, "gamma": 111.79}, "sites": [["V", "1a", 0, 0, 0], ["V", "1a", 0.0515, 0.427, 0.2382], ["V", "1a", 0.1194, 0.8611, 0.4982], ["V", "1a", 0.4745, 0.4798, 0.4779], ["V", "1a", 0.5541, 0.92, 0.7385], ["V", "1a", 0.6272, 0.3612, 0.9763], ["O", "1a", 0.1521, 0.1889, 0.3792], ["O", "1a", 0.2564, 0.6172, 0.6185], ["O", "1a", 0.2933, 0.3212, 0.0968], ["O", "1a", 0.3301, 0.0214, 0.8766], ["O", "1a", 0.3358, 0.7268, 0.3495], ["O", "1a", 0.4458, 0.152, 0.5957], ["O", "1a", 0.6468, 0.6679, 0.8778], ["O", "1a", 0.7544, 0.1405, 0.1271], ["O", "1a", 0.7945, 0.5175, 0.38], ["O", "1a", 0.8023, 0.8373, 0.6006], ["O", "1a", 0.8695, 0.2133, 0.858], ["O", "1a", 0.9641, 0.6797, 0.0952]]}}, "notes_on_the_results": {"notes": ["The crystal's relaxation began in space group P1 with 18 atoms in the primitive cell, and ended within 0.03 Å of the higher symmetry of space group C2/c.", "Through its 6 O, V1 shares edges with 4 V, and corners with 4 V (V–O–V 162°). Through its 6 O, V2 shares edges with 5 V, and corners with 2 V (V–O–V 162°).", "Started from a learned potential's guess instead, DFT relaxes the crystal into another form, which isn't clearly lower.", "The crystal lies 66 meV per atom above another structure of this formula, one from our own calculations in space group P2_1/c. That structure has a formation energy of −2.465 eV per atom and 9.8 Å³ per atom, and is listed with 12 atoms in its primitive cell. On its own mesh of k-points, that structure's gap is 0.6 eV in r²SCAN+U (a full calculation may find another magnetic order, and a gap that differs by about 1 eV).", "Another structure of this formula, a measured one (COD 3000344) in space group P2_1/c, lies 57 meV per atom below the crystal.", "Occupations of the d shells' natural orbitals, out of 1 for each spin, with U = 1 eV on V: V2, majority 0.96, 0.34, 0.31, 0.29, 0.25 and minority 0.29, 0.27, 0.19 × 2, 0.09; V1, majority 0.94, 0.38, 0.29, 0.24, 0.21 and minority 0.33, 0.27, 0.18, 0.17, 0.11.", "The electrons with a U may settle in several states, and this is the lowest that a search found in this cell.", "The band gap is direct, at the zone-boundary point k = (0, 1, 0). Both edges of the gap belong to the majority spin. Here k is in the reciprocal axes of the conventional cell."]}, "run_times": {"relaxation_and_ground_state": ["The learned potential PET-OMat, first guess at the structure, which DFT may not use (18 atoms): 16 s on 4 vCPUs (AMD EPYC).", "r²SCAN+U single point, 78 runs: from 11 s (18 atoms, 108 k-points, light settings) to 2.4 min (72 atoms, 32 k-points, spin-polarised, light settings) on 16 vCPUs, summing to 49 min.", "r²SCAN+U single point, 5 runs (18 atoms, light settings): from 12 s to 29 s (both of those: 32 k-points, spin-polarised) on 4 vCPUs (AMD EPYC), summing to 1.7 min.", "r²SCAN+U search for the lowest filling of the orbitals, 4 runs (18 atoms, spin-polarised, light settings): from 26 s (18 k-points) to 55 s (12 k-points) on 4 vCPUs (AMD EPYC), summing to 2.6 min.", "r²SCAN+U relaxation, 10 runs (spin-polarised): from 34 s (18 atoms, 48 k-points, 9 steps) to 3.9 min (36 atoms, 60 k-points, 7 steps) on 16 vCPUs (AMD EPYC), summing to 18 min.", "r²SCAN+U single point with band energies, 3 runs (18 atoms, 180 k-points, spin-polarised): from 14 s (bands at 36 k-points) to 34 s (bands at 204 k-points) on 16 vCPUs (AMD EPYC), summing to 68 s.", "Together these used 18 vCPU-hours."]}}